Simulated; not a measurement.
{"formula": "HfCo6Ge6", "space_group": "P6/mmm", "property": "plasma frequency and Fermi velocity", "method": {"name": "r²SCAN", "program": "The DFT code and BoltzTraP2 26.3.1", "known_error": "In our tests on 28 metals, its plasma frequencies missed the measured ones by 13% in the median and were mostly too high, most of all in the magnets Fe and FeSn, at 1.7 and 2.6 times the measured."}, "notes": ["BoltzTraP2 interpolated the bands from 4374 irreducible k-points. The sums over the Fermi surface are at 300 K, without spin–orbit coupling. The plasma frequency is Drude's, unscreened. All electrons are taken to have one mean free path λ, which isn't calculated. Correlations that make electrons heavier are left out.", "The remaining notes are on the crystal's structure and ground state.", "r²SCAN puts the magnetic metals Cr, Fe and Co too low in energy beside many of their compounds, so one that has been made can seem unstable, most of all where that element is among its competing phases."], "structure": {"cell": {"a": 5.006, "c": 7.682}, "sites": [["Hf", "1a", 0, 0, 0], ["Co", "6i", 0.5, 0, 0.2499], ["Ge", "2c", "1/3", "2/3", 0], ["Ge", "2d", "1/3", "2/3", 0.5], ["Ge", "2e", 0, 0, 0.34]], "relaxed_in": "r²SCAN", "starting_structure": "a calculated one from the Materials Project"}, "values": {"plasma_frequency_eV": 3.46, "rms_fermi_velocity_1e5_m_per_s": 3.37, "resistivity_times_mean_free_path_1e-16_ohm_m2": 16.0, "lowest_plasma_frequency_eV": 2.23, "highest_plasma_frequency_eV": 5.1, "resistivity_times_mean_free_path_along_best_axis_1e-16_ohm_m2": 7.94, "resistivity_times_mean_free_path_along_worst_axis_1e-16_ohm_m2": 32.2}, "ground_state": {"method": "r²SCAN", "program": "dft", "energy_above_hull_meV_per_atom": 74, "magnetic_order": "none"}, "notes_on_the_results": {"notes": ["The plasma frequency is 2.23 eV in the ab plane and 5.10 along c, with a root mean square of 3.46.", "The resistivity times λ is 32.2 × 10⁻¹⁶ Ω m² in the ab plane and 7.94 along c, with a harmonic mean of 16.0."]}, "run_times": {"this_property": ["r²SCAN single point with band energies (13 atoms, 320 k-points, bands at 48 k-points): 21 s on 4 vCPUs (AMD EPYC).", "r²SCAN single point with band energies, 14 runs (13 atoms, 320 k-points): from 10 s (bands at 105 k-points) to 39 s (bands at 1,094 k-points) on 16 vCPUs (AMD EPYC), summing to 5.4 min.", "BoltzTraP2, band interpolation and Boltzmann transport, 5 runs (13 atoms, 8 bands): from 4 s (48 irreducible k-points) to 38 s (1,651 irreducible k-points) on 4 vCPUs (AMD EPYC), summing to 61 s.", "BoltzTraP2, band interpolation and Boltzmann transport (13 atoms, 8 bands, 4,374 irreducible k-points): 2.0 min on 32 vCPUs (Intel Xeon).", "Together these used 2.6 vCPU-hours."]}}